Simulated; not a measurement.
{"formula": "SbAs3Se6", "space_group": "P2_1/m", "property": "point defect", "of": {"defect": "Ni on As's site", "site": ["As", "2e", 0.5882, 0.25, 0.6299]}, "method": {"name": "HSE06 supercell at one k-point, with the atoms held where r²SCAN+rVV10 left them after a search in PBEsol, and corrected for its size", "program": "VASP 6.6.1, with our DFT code for the band gap and the permittivities, and pydefect 0.10.1 for the correction", "known_error": "Twelve levels of V to Ni in five semiconductors, none an oxide or halide, lay 0.2 eV too near the valence band on average and up to 0.75."}, "notes": ["Charges from +1 to −3 were calculated, in a supercell of 60 atoms whose images lie 11.4 Å apart. There, at one mean-value k-point, away from Γ, VASP relaxed 28 defect structures with PBEsol, and then, with r²SCAN+rVV10, the best at each charge that the defect held. A relaxation stops, often at its first step in the second functional, once it is predicted to gain under 4 meV more in the first or 8 meV in the second, and that gain is counted. One that runs out of steps may have up to 50 meV left. The size correction (after Kumagai and Oba) uses a static permittivity of 16 to 118 by axis. Of three sites it is on the one that is lowest at a charge of −1, by 0.21 and 0.65 eV in PBEsol. Its other charges were started only there, and on another site its levels may differ.", "Where Ni has a partly filled d or f shell, its levels are less sure, since its structures and spins are r²SCAN's, and a hybrid too can misplace such a shell.", "Only the nearest neighbours are listed, so longer bonds may be left out.", "The remaining notes are on the crystal's structure and ground state.", "Without spin–orbit coupling, a narrow gap in r²SCAN+rVV10 of a compound of Sb, Te, Hg or Tl can be too wide as well as too narrow."], "caution": "Some of these results are doubtful; see the notes after them.", "values": {"host_band_gap_eV": 0.94, "stable_charges": [0, -1], "further_charges_may_be_stable": true, "transition_levels": [{"charges": "0/-1", "above_valence_band_eV": null, "below_conduction_band_eV": null}]}, "structure": {"cell": {"a": 11.642, "b": 3.809, "c": 12.126, "beta": 107.32}, "sites": [["Sb", "2e", 0.1679, 0.25, 0.4781], ["As", "2e", 0.3645, 0.25, 0.947], ["As", "2e", 0.5882, 0.25, 0.6299], ["As", "2e", 0.9143, 0.25, 0.1488], ["Se", "2e", 0.14, 0.25, 0.9928], ["Se", "2e", 0.2532, 0.25, 0.2959], ["Se", "2e", 0.5602, 0.25, 0.8944], ["Se", "2e", 0.6041, 0.25, 0.437], ["Se", "2e", 0.7385, 0.25, 0.2149], ["Se", "2e", 0.984, 0.25, 0.6312]], "relaxed_in": "r²SCAN+rVV10", "starting_structure": "a calculated one from the Alexandria database"}, "ground_state": {"method": "r²SCAN+rVV10", "program": "our DFT code", "energy_above_hull_meV_per_atom": 27, "magnetic_order": "none"}, "notes_on_the_results": {"notes": ["VASP then ran HSE06 on six of the defect's structures and on the perfect cell, with the atoms held. Those are the states that were stable in r²SCAN or might become so, and the hybrid hasn't tested any other charge. The valence-band top is the perfect cell's highest level, moved by r²SCAN's step from its k-point to the true top, and the gap of 0.9 eV is HSE06's by our DFT code. These values leave out spin–orbit coupling, which narrows the ground state's gap by 0.02 eV.", "As the Fermi level rises through the gap, the defect's charge goes from 0 to −1. (0/−1) isn't settled: at a charge of 0, a further hole may well be held like the one before it, but this method can't show by how much. It isn't known whether the defect can turn positive.", "Counting from the valence-band top, the study from r²SCAN+rVV10's energies, in the same gap, has (+1/0) at 0.00 eV; (0/−1) at 0.17 eV; (−1/−3) at 0.93 eV.", "At a charge of −1, with two unpaired electrons and 81% of the atoms' spin on one Ni, it has 6 Se at 2.53 to 2.95 Å, where As had 5 Se at 2.40 to 2.87 Å.", "These further numbers aren't settled. By HSE06's own states, at +1, 0, −1, −2 and −3, (0/−1) lies 0.20 eV inside the valence band."]}, "run_times": {"this_property": ["Our DFT code, r²SCAN single point (20 atoms, 18 k-points): 13 s on 4 vCPUs (AMD EPYC).", "Our DFT code, r²SCAN single point (20 atoms, 72 k-points): 13 s on 16 vCPUs (AMD EPYC).", "Our DFT code, r²SCAN single point with band energies, 3 runs (20 atoms, 48 k-points): from 11 s (bands at 24 k-points) to 31 s (bands at 92 k-points) on 16 vCPUs (AMD EPYC), summing to 55 s.", "Our DFT code, r²SCAN single point with band energies (20 atoms, 42 k-points, bands at 4 k-points): 30 s on 4 vCPUs (AMD EPYC).", "Our DFT code, HSE06 single point with band energies (20 atoms, 36 k-points, bands at 5 k-points): 81 min on 32 vCPUs (AMD EPYC).", "Our DFT code, r²SCAN DFPT Γ-point phonons, permittivity and Born charges with their ground state (20 atoms, 72 k-points, further k-points of its own for the field's response): 9.3 min on 16 vCPUs (AMD EPYC).", "Our DFT code, r²SCAN DFPT Γ-point phonons with their ground state (20 atoms, 320 k-points): 11 min on 16 vCPUs (AMD EPYC).", "pydefect, finite-size charge corrections, 39 runs: 2 to 11 s each on 4 vCPUs, summing to 2.1 min.", "Its runs, timed or not, include those on the perfect crystal, and the semilocal search for the defect's structures."]}}